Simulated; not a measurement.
{"formula": "TiTaNi3", "space_group": "C2/m", "property": "relaxed structure and formation energy", "method": {"name": "r²SCAN", "program": "dft", "known_error": "On magnetic metals in our tests, it missed measured formation enthalpies by 0.08 eV per atom and volumes by 2% on average. Its competing phases and elements may have used any of our builds. Put on one zero, their energies agreed within 0.13 meV per atom in nine of ten, but about one magnetic run in fifty ended in another state."}, "notes": ["A learned potential took the relaxation's first steps, and DFT finished it. No distortion of lower symmetry was looked for, except any that an order of spins or orbitals brings, so the crystal may be unstable against one.", "The values with spin–orbit coupling rest on a further run, with no atom moved and the spins started along c. All the others leave it out.", "The hull is built from a list of measured and predicted phases of these elements, in the same method. Most of those were relaxed by a learned potential and then loosely by DFT, which in a few left the potential's cell as it was.", "In our tests the cohesive energies of 22 transition metals missed by 0.4 eV per atom on average, and a compound carries its elements' errors in proportion.", "The states at the Fermi level are averaged over about 0.1 eV.", "A label such as Ni1 counts that element's sites, in the structure's order.", "The formation energy is relative to ω-Ti (lower in r²SCAN than its usual form), bcc Ta and ferromagnetic fcc Ni.", "Our list of phases has no other structure of this formula, so none was compared."], "caution": "Some of these results are doubtful; see the notes after them.", "values": {"formation_energy_eV_per_atom": -0.318, "energy_above_hull_meV_per_atom": 77, "cohesive_energy_eV_per_atom": 5.64, "band_gap_eV": 0.0, "states_at_fermi_level_per_eV_per_atom": 0.53, "unenhanced_sommerfeld_coefficient_mJ_per_K2_per_mol_of_atoms": 1.25, "density_g_per_cm3": 10.23, "volume_Å3_per_atom": 13.14, "magnetic_order": "antiferromagnetic", "kind_of_order_is_decided_in_this_method": true, "net_moment_μB_per_formula_unit": 0.0, "formation_energy_with_spin_orbit_eV_per_atom": -0.321, "band_gap_with_spin_orbit_eV": 0.0, "states_at_fermi_level_with_spin_orbit_per_eV_per_atom": 0.55, "dimensions_of_bonding": 3, "is_polar": false, "nearest_neighbours_Å": {"Ti–Ni": 2.49, "Ta–Ni": 2.52}, "neighbours": {"Ti": "9 Ni at 2.49 to 2.87 Å and 5 Ta (1 at 2.96, 2 at 3.08 and 2 at 3.17 Å)", "Ta": "9 Ni at 2.52 to 2.71 Å and 5 Ti (1 at 2.96, 2 at 3.08 and 2 at 3.17 Å)", "Ni1": "3 Ti (1 at 2.49, 1 at 2.51 and 1 at 2.54 Å), 2 Ta at 2.52 Å and 5 Ni at 2.57 to 2.69 Å", "Ni2": "4 Ti (1 at 2.54, 2 at 2.67 and 1 at 2.87 Å), 4 Ta (1 at 2.56, 2 at 2.65 and 1 at 2.71 Å) and 4 Ni (1 at 2.68, 1 at 2.69 and 2 at 2.88 Å) [distorted anticuboctahedron]", "Ni3": "2 Ti at 2.50 Å, 3 Ta (1 at 2.55, 1 at 2.56 and 1 at 2.59 Å) and 5 Ni at 2.56 to 2.68 Å"}, "lowest_mixture_of_other_formulas": [{"formula": "TiNi3", "space_group": "P6_3/mmc", "share_of_atoms": 0.6, "formation_energy_eV_per_atom": -0.465, "structure_is_from": "the Materials Project"}, {"formula": "Ta2Ni", "space_group": "I4/mcm", "share_of_atoms": 0.3, "formation_energy_eV_per_atom": -0.253, "structure_is_from": "the Materials Project"}, {"formula": "TiNi", "space_group": "Cmcm", "share_of_atoms": 0.1, "formation_energy_eV_per_atom": -0.4, "structure_is_from": "the Materials Project"}], "energy_above_that_mixture_meV_per_atom": 77}, "structure": {"cell": {"a": 13.46, "b": 4.4, "c": 4.439, "beta": 91.14}, "sites": [["Ti", "4i", 0.137, 0, 0.2488], ["Ta", "4i", 0.3567, 0, 0.2361], ["Ni", "4i", 0.0517, 0, 0.7461], ["Ni", "4i", 0.2513, 0, 0.7096], ["Ni", "4i", 0.4507, 0, 0.7431]], "relaxed_in": "r²SCAN", "before_relaxation": {"source": "a calculated one from the Alexandria database", "space_group": "C2/m", "cell": {"a": 13.545, "b": 4.421, "c": 4.499, "beta": 92.02}, "sites": [["Ti", "4i", 0.1362, 0, 0.251], ["Ta", "4i", 0.3546, 0, 0.2292], ["Ni", "4i", 0.0528, 0, 0.7448], ["Ni", "4i", 0.2534, 0, 0.6968], ["Ni", "4i", 0.4515, 0, 0.7399]]}}, "notes_on_the_results": {"notes": ["Only some starts reach its moments, and DFT often gives such a metal moments that the real one lacks, so this one's may not be real."]}, "run_times": {"relaxation_and_ground_state": ["The learned potential PET-OMat, first guess at the structure, which DFT may not use (10 atoms): 7 s on 4 vCPUs (Intel Xeon).", "r²SCAN single point, 2 runs (10 atoms): 16 s (240 k-points, light settings) and 20 s (72 k-points, spin-polarised) on 4 vCPUs (AMD EPYC).", "r²SCAN single point, 19 runs: from 8 s (10 atoms, 240 k-points, spin-polarised, light settings) to 1.7 min (20 atoms, 135 k-points, spin-polarised, light settings) on 16 vCPUs, summing to 7.8 min.", "r²SCAN relaxation, 4 runs (10 atoms, spin-polarised): from 37 s (672 k-points, 4 steps) to 51 s (288 k-points, 6 steps) on 16 vCPUs (AMD EPYC), summing to 2.9 min.", "r²SCAN single point with band energies (10 atoms, 672 k-points, bands at 436 k-points, spin-polarised): 96 s on 16 vCPUs (Intel Xeon).", "r²SCAN single point with density of states (10 atoms, 189 k-points, 1,512-point k-mesh for the density of states, spin-polarised): 45 s on 16 vCPUs (AMD EPYC).", "r²SCAN+SOC single point with density of states (10 atoms, 189 k-points, 1,512-point k-mesh for the density of states): 2.1 min on 16 vCPUs (AMD EPYC).", "Together these used 4.1 vCPU-hours."]}}